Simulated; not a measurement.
{"formula": "CsSmSnS3", "space_group": "P2_1/m", "property": "effective masses", "method": {"name": "r²SCAN+rVV10 without spin–orbit coupling or phonons, as the bare bands' conductivity masses, averaged over each edge's carriers at 300 K", "program": "Our DFT code and BoltzTraP2 26.3.1", "known_error": "We have no test with 4f electrons in the core, and in our tests against HSE06 with spin–orbit coupling, r²SCAN's mean masses were 8% off for the electrons of 12 semiconductors and 13% off for the holes of nine, which were mostly too light."}, "notes": ["A carrier's mass is the harmonic mean over directions.", "The distance to the next band is the least at one k-point, among the states within 0.1 eV of the edge.", "Spin–orbit coupling on its heavy atoms can change the masses markedly.", "Real 4f levels, which are left out, can lie within the gap, and then take the place of a band edge.", "Values are capped at 50 mₑ. A heavier mass is only rough, and the interpolation's noise can make it far too light.", "Coordinates of k are in the reciprocal axes of the conventional cell.", "The remaining notes are on the crystal's structure and ground state.", "Sm is calculated as trivalent, with its 4f electrons held in the core, so their moment and levels are left out. Its PAW file is pslibrary's, regenerated with an added f projector that was set by agreement with VASP.", "Sm's empty 4f level may really lie below the conduction band, and narrow the gap.", "The gap in r²SCAN+rVV10 is typically 20 to 30% too narrow, by our tests.", "The ground state's values with spin–orbit coupling are our DFT code's without it, plus the changes that VASP finds in r²SCAN, since our DFT code can't add it with our PAW files that hold 4f electrons in the core."], "values": {"electron_mass_mₑ": 0.53, "electron_masses_by_direction_mₑ": {"along b": 0.2, "at 18° from [10−1]": 2.5, "at 2° from [101]": 2.9}, "electron_density_of_states_mass_mₑ": 0.92, "effective_density_of_conduction_states_at_300_K_per_cm3": 2.2e+19, "conduction_bottom_at": "Γ", "distance_to_the_next_conduction_band_eV": 0.48, "hole_mass_mₑ": 1.5, "hole_masses_by_direction_mₑ": {"along b": 0.64, "along [101]": 2.1, "at 15° from [10−1]": "over 50"}, "hole_density_of_states_mass_mₑ": 4.5, "effective_density_of_valence_states_at_300_K_per_cm3": 2.4e+20, "valence_top_at": "near k = (0.48, 0.09, −0.46)", "distance_to_the_next_valence_band_eV": 0.91}, "structure": {"cell": {"a": 8.832, "b": 4.077, "c": 11.399, "beta": 109.64}, "sites": [["Cs", "2e", 0.2286, 0.25, 0.2637], ["Sm", "2e", 0.638, 0.25, 0.1488], ["Sn", "2e", 0.1464, 0.25, 0.5634], ["S", "2e", 0.1244, 0.25, 0.7775], ["S", "2e", 0.589, 0.25, 0.898], ["S", "2e", 0.6548, 0.25, 0.4037]], "relaxed_in": "r²SCAN+rVV10", "starting_structure": "a calculated one from the Alexandria database"}, "ground_state": {"method": "r²SCAN+rVV10", "program": "our DFT code", "energy_above_hull_meV_per_atom": 25, "magnetic_order_without_4f_moments": "none"}, "notes_on_the_results": {"notes": ["Holes, whose edge lies at a point near k = (0.48, 0.09, −0.46): 0.64 mₑ along b, 2.11 along [101] and 69 at 15° from [10−1], with a harmonic mean of 1.46. Their density-of-states mass, with all bands and valleys, is 4.47 mₑ. At the edge's own wavevector, the next band lies 1.28 eV lower. Among the states within 0.1 eV of the edge, that vertical distance falls to about 0.91 eV."]}, "run_times": {"this_property": ["Our DFT code, r²SCAN+rVV10 single point with band energies, 6 runs (12 atoms, 30 k-points): from 5 s (bands at 44 k-points) to 28 s (bands at 191 k-points) on 16 vCPUs, summing to 2.0 min.", "Our DFT code, r²SCAN+rVV10 single point with band energies (12 atoms, 30 k-points, bands at 1 k-point): 18 s on 4 vCPUs (Intel Xeon).", "BoltzTraP2, band interpolation and Boltzmann transport (12 atoms, 2 bands, 706 irreducible k-points): 20 s on 4 vCPUs (Intel Xeon).", "Together these used 35 vCPU-minutes."]}}